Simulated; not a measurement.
{"formula": "Fe4O2(O3)(AsO4)3(O2)2", "space_group": "Cmm2", "property": "effective masses", "method": {"name": "r²SCAN+U without spin–orbit coupling or phonons, as the bare bands' conductivity masses, averaged over each edge's carriers at 300 K", "program": "The DFT code and BoltzTraP2 26.3.1"}, "notes": ["A carrier's mass is the harmonic mean over directions.", "The distance to the next band is the least at one k-point, among the states within 0.1 eV of the edge.", "The moments are held in their order, which a real crystal may have lost at 300 K. Another order, even of nearly the same energy, can halve or double a heavy mass.", "Values are capped at 50 mₑ. A heavier mass is only rough, and the interpolation's noise can make it far too light.", "These masses can depend strongly on the U, and with the same U two codes differed by a quarter in one of our tests. Real carriers in such a crystal may hop as small polarons, which are left out.", "The remaining notes are on the crystal's structure and ground state.", "In our tests on oxides, the gap in r²SCAN with a U missed measured ones by 0.5 eV on average, and was about as often too wide as too narrow.", "r²SCAN+U can choose the wrong magnetic order, or give one to a crystal that really has none."], "caution": "Some of these results are doubtful; see the notes after them.", "values": {"electron_mass_mₑ": "over 50", "electron_masses_by_direction_mₑ": {"along c": 31, "along a": "over 50", "along b": "over 50"}, "electron_density_of_states_mass_mₑ": 12, "effective_density_of_conduction_states_at_300_K_per_cm3": 9.9e+20, "distance_to_the_next_conduction_band_of_its_spin_eV": 0.35, "hole_mass_mₑ": "over 50", "hole_masses_by_direction_mₑ": {"along b": "over 50", "along c": "over 50", "along a": "over 50"}, "hole_density_of_states_mass_mₑ": 24, "effective_density_of_valence_states_at_300_K_per_cm3": 2.9e+21, "distance_to_the_next_valence_band_of_its_spin_eV": 0.0}, "structure": {"cell": {"a": 11.324, "b": 11.862, "c": 7.765}, "sites": [["Fe", "4d", 0.1924, 0, 0], ["Fe", "4e", 0, 0.1343, 0.2957], ["As", "2a", 0, 0, 0.6612], ["As", "4c", 0.25, 0.25, 0.1416], ["O", "2b", 0, 0.5, 0.2468], ["O", "4d", 0.092, 0, 0.1906], ["O", "4d", 0.1208, 0, 0.7855], ["O", "4d", 0.405, 0, 0.3306], ["O", "4e", 0, 0.1147, 0.5347], ["O", "4e", 0, 0.2393, 0.8838], ["O", "4e", 0, 0.3219, 0.7937], ["O", "8f", 0.1287, 0.2337, 0.2624], ["O", "8f", 0.2275, 0.3636, 0.0143]], "relaxed_in": "r²SCAN+U (U = 2.5 eV on Fe)", "starting_structure": "a calculated one from the Alexandria database"}, "ground_state": {"method": "r²SCAN+U", "program": "dft", "energy_above_hull_meV_per_atom": 107, "magnetic_order": "antiferromagnetic", "kind_of_order_is_decided_in_this_method": false}, "notes_on_the_results": {"notes": ["Electrons: 31.1 mₑ along c, 210 along a and 3900 along b, with a harmonic mean of 81. Their density-of-states mass, with all bands and valleys, is 11.6 mₑ. At the edge's own wavevector, the next band of its spin lies 0.39 eV higher. Among the states within 0.1 eV of the edge, that vertical distance falls to about 0.35 eV.", "Holes: 57 mₑ along b, 800 along c and over 23000 along a, with a harmonic mean of 160. Their density-of-states mass, with all bands and valleys, is 24.0 mₑ. At the edge's own wavevector, the next band of its spin lies 0.02 eV lower. Among the states within 0.1 eV of the edge, that vertical distance falls to zero.", "The gap of these bands, 1.18 eV, is well under HSE06's, 2.75, but HSE06 can overstate the gaps of such compounds, so either may be the nearer.", "The magnetic cell is twice as large as the crystal's primitive cell. That folds the bands, so the next band can be the same one, brought from another wavevector.", "The remaining notes are on the crystal's structure and ground state.", "The crystal's relaxation moved far from the starting structure.", "The crystal holds O₂ or O₃ units that are hardly reduced. They gain from oxygen's fitted energy without having reacted, so it looks more stable than it is.", "The magnetic order is undecided, since the lowest states are too close to rank with confidence."], "on_the_method": {"known_error": "We have no test on magnets or on bands as narrow as its electrons' and holes', whose masses depend strongly on the functional and the U, and whose real carriers often hop as small polarons."}}, "run_times": {"this_property": ["r²SCAN+U single point with band energies, 6 runs (56 atoms, 54 k-points, spin-polarised): from 94 s (bands at 16 k-points) to 8.8 min (bands at 160 k-points) on 16 vCPUs (AMD EPYC), summing to 37 min.", "BoltzTraP2, band interpolation and Boltzmann transport (56 atoms, 22 bands, 20 irreducible k-points): 4 s on 4 vCPUs (AMD EPYC).", "Together these used 9.9 vCPU-hours."]}}